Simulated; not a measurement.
{"material": "amorphous SiO₂/largely crystalline HfO₂ with an oxide layer of 50% Be and 50% Y", "family": "dipole layers between amorphous silica and largely crystalline hafnia", "design": {"dopant": "Be", "codopant": "Y", "share": 50}, "added_cations_1e14_per_cm2": {"Be": 3.63, "Y": 3.63}, "method": "Learned potentials made this structure. NEP89 quenched the two films, and PET-MAD relaxed them, and then, with every mass set to 25 u, melted the middle of the stack at 5000 K, held it at 3200 K for 4.5 ps, cooled it to 1400 K in 9 ps and then to 100 K, and relaxed it. r²SCAN at 500 eV (PAW, Γ point, dipole correction) then relaxed it for up to 12 steps, towards 0.12 eV/Å. Atoms tagged 0 stayed where the potentials put them, and those tagged 2 moved as one body. The undoped stacks' and crystalline oxides' values were calculated beforehand in the DFT code, with the same PAW files. A threshold shift is the vacuum step of a blank, which is the same stack with a layer of HfO₂, less this stack's.", "check_against_measurements": "This method missed its check: for six elements, differences between mean shifts were 0.32 V off, where 0.25 was allowed and predicting no change gives 0.44. That supports a large change's direction, and not its size. The other quantities are unchecked. No measured shift was compared for Be. Measured with Y alone, in other stacks: −0.14 V for 0.1 nm of its oxide, and −0.22 V for 0.7 nm (Zheng et al., IEEE Transactions on Electron Devices, 2022).", "limits": "There is no silicon channel, gate metal or fixed charge, and the layer was put at the interface by hand. The potentials have no explicit long-range electrostatics. PET-MAD's energies favour large dipoles more than r²SCAN's do, so it probably exaggerates differences between layers. The slab's free faces can set its gap. The melt's height is fixed by an assumed volume for each oxide, which the added thickness mostly repeats.", "note": "This is one small glass. Its step scatters from glass to glass by 0.6 to 1.2 V, depending on the layer, so only the mean of many is a prediction. A state's shares are as the DFT code divides it among the atoms, and another division would give other shares.", "zero_of_the_shifts": "The blank only adds HfO₂ to HfO₂, which should shift nothing, yet its vacuum step lies 0.26 ± 0.05 V from that of the stack with no layer, for an unknown cause. So the zero of these shifts is unsure by about that much, and those from the blank were mostly more negative than the measured ones. This layer's mean shift is negative from the blank and positive from the stack with no layer, so the calculation doesn't show which way it moves a threshold.", "threshold_shift_of_all_cells_V": {"mean": -0.148, "standard_error": 0.07, "cells": 128, "mean_from_the_stack_with_no_layer": 0.117}, "r2SCAN": {"vacuum_step_hafnia_less_silica_eV": -1.426, "slab_gap_eV": 4.127, "highest_filled_state_shares": {"O": 0.95, "Si": 0.01, "Hf": 0.02, "Y": 0.01, "Be": 0.01}, "lowest_empty_state_shares": {"O": 0.39, "Si": 0.0, "Hf": 0.6, "Y": 0.0, "Be": 0.0}, "threshold_shift_V": -0.399, "largest_force_left_eV_per_angstrom": 0.334, "dopants": {"Be": {"effective_coordination_number": 2.94, "oxygen_bond_angstrom": 1.573, "share_of_its_oxygens_on_Si": 0.7, "share_of_its_oxygens_on_Hf": 0.3}, "Y": {"effective_coordination_number": 5.6, "oxygen_bond_angstrom": 2.303, "share_of_its_oxygens_on_Si": 0.59, "share_of_its_oxygens_on_Hf": 0.68}}, "Si_O_Si_bridges": 39, "oxygens_on_one_Si": 18, "O_O_bonds": 0}, "structure_from_the_learned_potentials": {"cell_angstrom": [10.5, 10.5, 28.0], "elements": "O Si O O O O O O Si Si O O O Si O O O Si O O Si O O O Si Si O Si Si Si Si O O O O O O Si Si O Si O Si O O O O O Si Si O O O Si O O O Si O O Si O Si O O Si Si O O O O O Hf O O O Hf O O O O O O O O O Hf O Hf O O O O O O O Hf O O O O O Hf O Hf O O O Hf O Hf Hf Hf O O O Hf O Hf Hf O O O Hf Hf O Hf O Hf O O Hf O O O Hf O Hf Hf Hf O Hf O O Y O O O Y O O O Be Be Y O O O O Y Be Be", "tags": "110000110001111101010001101100011000100010010101110001001001010101101000212111222211222212122122111221111212222212121111211221222122111112122111111111111111111111", "positions_angstrom": [[10.044, 4.06, 12.356], [0.674, 1.293, 9.3], [7.84, 9.416, 5.71], [8.157, 5.403, 7.5], [1.144, 0.239, 5.957], [3.814, 4.537, 5.698], [7.385, 8.82, 10.193], [6.933, 0.873, 9.716], [5.002, 1.686, 6.233], [2.759, 5.348, 6.66], [5.724, 2.92, 5.487], [5.618, 2.418, 13.034], [4.97, 9.712, 10.511], [4.611, 2.736, 11.789], [0.139, 6.707, 14.546], [8.896, 0.132, 11.371], [7.448, 3.324, 9.008], [8.138, 9.535, 13.821], [1.737, 1.59, 8.079], [6.595, 4.952, 12.169], [8.158, 5.497, 5.872], [0.932, 2.723, 5.759], [3.029, 6.828, 6.079], [9.253, 4.767, 9.966], [0.487, 7.726, 15.709], [9.995, 9.21, 8.763], [9.916, 8.526, 10.221], [9.565, 3.495, 10.949], [6.322, 9.556, 6.276], [4.019, 7.942, 6.695], [8.679, 4.283, 8.55], [5.146, 5.784, 10.107], [9.277, 0.213, 14.124], [1.177, 5.092, 6.559], [6.14, 9.698, 7.894], [0.122, 8.522, 5.714], [8.255, 2.625, 11.391], [4.744, 5.787, 8.557], [5.435, 4.437, 5.941], [9.903, 0.354, 8.812], [5.161, 5.448, 11.72], [5.652, 0.36, 5.616], [0.051, 3.935, 6.337], [4.64, 6.663, 12.709], [9.838, 3.474, 7.732], [5.239, 2.718, 10.294], [8.956, 8.503, 7.75], [1.525, 0.555, 10.465], [1.999, 0.947, 11.95], [6.231, 2.271, 9.121], [4.578, 7.365, 8.131], [5.369, 8.294, 5.863], [9.338, 4.465, 5.383], [8.696, 9.065, 11.159], [8.583, 6.984, 5.472], [2.973, 9.179, 6.604], [0.107, 2.585, 10.099], [1.333, 9.26, 6.561], [5.412, 1.902, 7.778], [4.035, 4.244, 11.963], [9.041, 8.372, 6.128], [4.312, 1.079, 16.9], [1.845, 1.586, 6.46], [1.968, 10.185, 12.949], [5.596, 4.886, 7.504], [4.561, 6.611, 14.435], [6.229, 9.771, 9.554], [3.397, 1.702, 6.05], [1.007, 9.168, 15.237], [3.217, 5.222, 8.243], [0.969, 8.95, 8.118], [6.674, 5.241, 5.243], [6.57, 7.703, 22.331], [1.056, 1.951, 12.869], [0.026, 5.964, 22.704], [6.948, 2.544, 15.531], [0.294, 0.639, 18.623], [9.072, 4.113, 17.192], [2.468, 9.46, 22.752], [5.273, 9.452, 22.701], [2.787, 4.205, 20.928], [0.067, 4.216, 20.741], [7.106, 8.1, 17.706], [1.53, 5.979, 18.853], [2.469, 5.954, 22.745], [8.042, 0.706, 20.94], [6.568, 0.703, 22.328], [7.714, 9.457, 22.757], [0.072, 4.266, 18.553], [0.073, 0.707, 20.744], [3.483, 1.583, 11.863], [0.019, 2.468, 22.695], [2.792, 0.705, 20.936], [4.162, 7.564, 17.153], [5.323, 7.697, 20.742], [8.045, 7.71, 20.946], [0.712, 0.467, 14.44], [6.646, 2.617, 18.552], [9.369, 2.406, 19.095], [5.316, 4.202, 20.735], [2.462, 2.459, 22.746], [4.187, 0.187, 14.503], [8.365, 9.467, 17.14], [9.536, 0.768, 16.989], [2.742, 2.56, 17.168], [0.075, 7.721, 20.752], [1.567, 4.279, 16.999], [8.039, 4.211, 20.934], [3.907, 5.954, 21.218], [7.71, 2.456, 22.746], [9.157, 5.96, 21.23], [1.319, 4.209, 22.324], [2.944, 5.858, 17.356], [5.322, 0.699, 20.74], [9.376, 9.432, 19.036], [5.272, 5.948, 22.696], [5.466, 7.552, 18.606], [1.116, 4.268, 14.28], [0.404, 7.654, 18.675], [8.153, 2.332, 17.245], [5.268, 2.455, 22.693], [6.992, 0.379, 17.484], [4.623, 9.483, 18.988], [1.325, 7.71, 22.334], [1.319, 0.709, 22.329], [4.172, 5.922, 19.137], [3.908, 9.456, 21.223], [7.715, 5.953, 22.755], [9.152, 2.46, 21.221], [6.532, 5.692, 18.033], [0.024, 9.468, 22.715], [3.903, 2.456, 21.216], [4.074, 2.406, 19.096], [3.336, 5.688, 15.06], [9.78, 7.777, 16.874], [5.024, 1.86, 14.958], [8.819, 4.937, 14.677], [6.565, 4.204, 22.323], [5.385, 0.834, 18.615], [9.161, 9.46, 21.235], [2.793, 7.708, 20.939], [5.445, 4.212, 18.685], [4.14, 4.157, 17.215], [9.529, 6.025, 19.107], [4.702, 9.423, 12.794], [1.666, 1.112, 16.097], [4.113, 8.168, 14.584], [1.37, 2.336, 18.629], [7.667, 3.657, 13.426], [1.427, 9.499, 18.396], [8.059, 8.749, 15.252], [1.667, 7.367, 16.744], [0.71, 3.446, 13.11], [2.59, 4.333, 14.752], [3.205, 9.409, 16.217], [3.409, 2.997, 15.052], [5.99, 6.162, 15.024], [8.65, 8.458, 12.657], [6.684, 10.047, 13.358], [7.805, 6.195, 16.214], [8.039, 1.2, 10.884], [10.33, 5.239, 14.435]]}, "structure_after_r2SCAN": {"cell_angstrom": [10.5, 10.5, 28.0], "elements": "O Si O O O O O O Si Si O O O Si O O O Si O O Si O O O Si Si O Si Si Si Si O O O O O O Si Si O Si O Si O O O O O Si Si O O O Si O O O Si O O Si O Si O O Si Si O O O O O Hf O O O Hf O O O O O O O O O Hf O Hf O O O O O O O Hf O O O O O Hf O Hf O O O Hf O Hf Hf Hf O O O Hf O Hf Hf O O O Hf Hf O Hf O Hf O O Hf O O O Hf O Hf Hf Hf O Hf O O Y O O O Y O O O Be Be Y O O O O Y Be Be", "tags": "110000110001111101010001101100011000100010010101110001001001010101101000212111222211222212122122111221111212222212121111211221222122111112122111111111111111111111", "positions_angstrom": [[10.61, 4.05, 12.22], [0.716, 1.241, 9.297], [7.84, 9.416, 5.71], [8.157, 5.403, 7.5], [1.144, 0.239, 5.957], [3.814, 4.537, 5.698], [7.394, 8.793, 10.072], [6.972, 0.902, 9.733], [5.002, 1.686, 6.233], [2.759, 5.348, 6.66], [5.724, 2.92, 5.487], [5.83, 2.174, 12.79], [5.042, 9.728, 10.553], [4.678, 2.638, 11.736], [0.808, 6.438, 14.131], [8.743, 0.072, 11.496], [7.448, 3.324, 9.008], [8.263, 9.289, 13.856], [1.737, 1.59, 8.079], [6.817, 4.839, 11.863], [8.158, 5.497, 5.872], [0.932, 2.723, 5.759], [3.029, 6.828, 6.079], [9.328, 4.746, 9.952], [1.159, 7.315, 15.353], [9.995, 9.21, 8.763], [9.909, 8.561, 10.239], [9.796, 3.528, 10.946], [6.322, 9.556, 6.276], [4.019, 7.942, 6.695], [8.679, 4.283, 8.55], [5.178, 5.768, 10.063], [9.672, -0.396, 14.177], [1.177, 5.092, 6.559], [6.14, 9.698, 7.894], [0.122, 8.522, 5.714], [8.519, 2.658, 11.487], [4.744, 5.787, 8.557], [5.435, 4.437, 5.941], [9.903, 0.354, 8.812], [5.349, 5.317, 11.599], [5.652, 0.36, 5.616], [0.051, 3.935, 6.337], [4.933, 6.558, 12.584], [9.838, 3.474, 7.732], [5.19, 2.71, 10.203], [8.956, 8.503, 7.75], [1.538, 0.411, 10.423], [2.104, 0.721, 11.896], [6.244, 2.269, 9.101], [4.578, 7.365, 8.131], [5.369, 8.294, 5.863], [9.338, 4.465, 5.383], [8.623, 9.029, 11.119], [8.583, 6.984, 5.472], [2.973, 9.179, 6.604], [0.239, 2.564, 10.056], [1.333, 9.26, 6.561], [5.412, 1.902, 7.778], [4.237, 4.171, 12.016], [9.041, 8.372, 6.128], [5.097, 0.643, 16.641], [1.845, 1.586, 6.46], [2.284, 9.907, 12.793], [5.596, 4.886, 7.504], [5.046, 6.283, 14.27], [6.258, 9.81, 9.537], [3.397, 1.702, 6.05], [1.655, 8.825, 15.048], [3.217, 5.222, 8.243], [0.969, 8.95, 8.118], [6.674, 5.241, 5.243], [7.394, 7.336, 22.017], [1.1, 1.562, 12.93], [0.85, 5.597, 22.39], [7.516, 2.249, 15.275], [1.142, 0.339, 18.211], [9.94, 3.681, 16.828], [3.292, 9.093, 22.438], [6.096, 9.085, 22.387], [3.61, 3.838, 20.614], [0.891, 3.849, 20.427], [7.918, 7.852, 17.686], [2.282, 5.595, 18.579], [3.292, 5.587, 22.432], [8.866, 0.339, 20.626], [7.392, 0.336, 22.014], [8.538, 9.09, 22.443], [0.875, 3.856, 18.223], [0.897, 0.34, 20.43], [3.431, 1.635, 11.791], [0.842, 2.1, 22.381], [3.616, 0.338, 20.622], [4.852, 7.193, 16.942], [6.147, 7.33, 20.429], [8.869, 7.343, 20.633], [1.082, 0.141, 14.563], [7.453, 2.301, 18.246], [10.165, 1.974, 18.737], [6.14, 3.835, 20.421], [3.286, 2.092, 22.432], [4.314, -0.146, 14.341], [9.11, 9.138, 16.868], [10.333, 0.447, 16.526], [3.594, 2.189, 16.974], [0.899, 7.354, 20.438], [2.379, 3.874, 16.664], [8.863, 3.844, 20.62], [4.73, 5.587, 20.904], [8.533, 2.089, 22.432], [9.981, 5.593, 20.917], [2.142, 3.842, 22.01], [3.69, 5.494, 17.107], [6.145, 0.332, 20.426], [10.198, 9.122, 18.668], [6.095, 5.581, 22.382], [6.201, 7.226, 18.35], [1.589, 3.904, 14.155], [1.104, 7.246, 18.345], [8.883, 2.016, 16.873], [6.091, 2.088, 22.379], [7.813, 0.081, 17.199], [5.354, 9.15, 18.69], [2.148, 7.343, 22.02], [2.143, 0.342, 22.015], [4.97, 5.551, 18.861], [4.732, 9.088, 20.909], [8.538, 5.586, 22.441], [9.976, 2.093, 20.907], [7.256, 5.412, 17.653], [0.848, 9.101, 22.401], [4.727, 2.089, 20.903], [4.907, 2.045, 18.785], [3.881, 5.309, 14.893], [10.418, 7.419, 16.482], [5.644, 1.248, 14.637], [9.298, 4.815, 14.415], [7.388, 3.837, 22.009], [6.208, 0.487, 18.326], [9.985, 9.093, 20.921], [3.617, 7.341, 20.625], [6.264, 3.893, 18.37], [4.929, 3.83, 16.953], [10.286, 5.65, 18.779], [4.703, 9.08, 12.719], [2.308, 0.626, 16.251], [4.697, 7.842, 14.568], [2.182, 2.063, 18.458], [7.701, 3.769, 13.451], [2.218, 9.078, 18.114], [8.229, 8.284, 15.15], [2.29, 6.925, 16.46], [1.059, 3.126, 13.017], [3.019, 3.892, 14.78], [3.752, 9.087, 16.224], [3.997, 2.543, 14.931], [6.513, 5.654, 14.617], [8.401, 8.293, 12.543], [6.845, 10.106, 13.76], [8.367, 6.098, 15.862], [8.088, 1.269, 10.966], [10.832, 4.97, 13.988]]}, "run_times": ["melt and quench of 2 cells with the learned potential PET-MAD, 64 runs (162 atoms): 2,547 to 5,842 s each on 4 vCPUs (AMD EPYC, Intel Xeon).", "r²SCAN relaxation, 128 runs (162 atoms): 96 to 943 s each on 16 vCPUs (AMD EPYC, Intel Xeon).", "HSE06 single point, 4 runs (162 atoms): 410 to 901 s each on 16 vCPUs (AMD EPYC, Intel Xeon)."]}